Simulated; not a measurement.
{"formula": "RbNiNpS3", "space_group": "P2_1/m", "property": "altermagnetism and spin splitting", "method": {"name": "r²SCAN+rVV10", "program": "dft", "known_error": "Its classing of a given order agreed with a second analysis for all 137 antiferromagnets in our tests, so it is as sure as the calculated order and structure."}, "notes": ["In the calculated order, spins are parallel out to 2.68 Å, and opposed in all of the Ni–Np pairs at 3.28 Å and in none of the Ni–Ni pairs at 3.98 Å. The real crystal's pattern can be another.", "The values leave out spin–orbit coupling.", "The remaining notes are on the crystal's structure and ground state.", "A partly filled 5f shell has several states in r²SCAN, and a calculation can end in one that is up to 0.1 eV per atom above the lowest, with another gap and another ranking of the magnetic orders.", "The moments on neptunium are the spins alone, without the orbital moment, which opposes the spin and is usually as large or larger. The real moments on neptunium, and their order, may be quite different, or they may vanish.", "r²SCAN puts the filled 5f levels of neptunium too high and the empty ones too low, which can close a gap.", "Without a U, r²SCAN+rVV10 can turn an insulating sulfide or selenide with moments into a metal, as r²SCAN did GaV₄S₈ in our tests, though most such metals had no gap in HSE06 either.", "r²SCAN+rVV10 can give a metal moments that are too large, or that the real one lacks, and can choose the wrong order."], "caution": "The crystal's structure or ground state is in some doubt; see the notes after the results.", "structure": {"cell": {"a": 8.98, "b": 3.977, "c": 9.088, "beta": 108.3}, "sites": [["Rb", "2e", 0.1992, 0.25, 0.241], ["Ni", "2e", 0.0782, 0.25, 0.5909], ["Np", "2e", 0.677, 0.25, 0.1599], ["S", "2e", 0.1228, 0.25, 0.852], ["S", "2e", 0.5389, 0.25, 0.8434], ["S", "2e", 0.8187, 0.25, 0.4635]], "relaxed_in": "r²SCAN+rVV10", "starting_structure": "a calculated one from the Alexandria database"}, "values": {"is_altermagnet": false, "largest_spin_moment_within_a_sphere_μB": 3.15}, "ground_state": {"method": "r²SCAN+rVV10", "program": "dft", "energy_above_hull_meV_per_atom": 12, "magnetic_order": "antiferromagnetic", "kind_of_order_is_decided_in_this_method": false}, "notes_on_the_results": {"notes": ["It isn't an altermagnet, since a translation takes one spin's atoms to the other's, which makes the two spins' bands the same at every k-point. None of the orders that were searched is one.", "The remaining notes are on the crystal's structure and ground state.", "The magnetic order is undecided, since the lowest states are too close to rank with confidence.", "Spin–orbit coupling takes the ground state's density of states at the Fermi level from 0.23 to 0.28 per eV per atom."]}}